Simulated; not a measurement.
{"formula": "PdPt2Cu6", "space_group": "R-3m", "property": "Bader charges", "method": {"name": "r²SCAN, with Bader's analysis of the density", "program": "our DFT code", "known_error": "In our tests on over 100 crystals, our DFT code's and VASP's mean charges of an element differed by 0.01 e in the median, and by about 0.3 e at most, in perchlorates, where our DFT code's match a calculation with all the electrons."}, "notes": ["A Bader charge is not an oxidation state: in a salt it's usually smaller, and in an alloy it also counts how the atoms share the space.", "Our own script averages the atoms' charges, and gives any maximum of the density on a bond between two like atoms of a non-metal or metalloid to those atoms.", "Electrons between the atoms, as in an electride, count as an atom's unless the density has a maximum there.", "The values leave out spin–orbit coupling."], "structure": {"cell": {"a": 7.141, "c": 7.882}, "sites": [["Pd", "3a", 0, 0, 0], ["Pt", "6c", 0, 0, 0.3328], ["Cu", "18g", 0.3334, 0, 0.5]], "relaxed_in": "r²SCAN", "starting_structure": "a calculated one from the Alexandria database"}, "values": {"mean_charges_e": {"Pd": -0.26, "Pt": -0.58, "Cu": 0.24}, "mean_basin_volumes_Å3": {"Pd": 15.4, "Pt": 17.7, "Cu": 10.9}}, "ground_state": {"method": "r²SCAN", "program": "our DFT code", "energy_above_hull_meV_per_atom": 78, "magnetic_order": "none"}, "run_times": {"this_property": ["Our DFT code, r²SCAN single point with Bader charges (9 atoms, 10×10×10 k-mesh): 65 s on 4 vCPUs (Intel Xeon)."]}}